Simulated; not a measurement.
{"formula": "AgC2N3", "space_group": "Pnma", "property": "Bader charges", "method": {"name": "r²SCAN+rVV10, with Bader's analysis of the density", "program": "our DFT code", "known_error": "In our tests on over 100 crystals, our DFT code's and VASP's mean charges of an element differed by 0.01 e in the median, and by about 0.3 e at most, in perchlorates, where our DFT code's match a calculation with all the electrons."}, "notes": ["Sites are numbered by element in the order of the structure's list, and are given only where an element's atoms differ by 0.05 e or more.", "A Bader charge is not an oxidation state: in a salt it's usually smaller, and in an alloy it also counts how the atoms share the space.", "Our own script averages the atoms' charges, and gives any maximum of the density on a bond between two like atoms of a non-metal or metalloid to those atoms.", "The remaining notes are on the crystal's structure and ground state.", "The gap in r²SCAN+rVV10 is typically 20 to 30% too narrow, by our tests."], "caution": "The crystal's structure or ground state is in some doubt; see the notes after the results.", "values": {"mean_charges_e": {"Ag": 0.69, "C": 1.82, "N": -1.44}, "charges_of_unlike_sites_e": {"N1": -1.38, "N2": -1.54, "N3": -1.41}, "mean_basin_volumes_Å3": {"Ag": 19.4, "C": 6.7, "N": 16.5}}, "structure": {"cell": {"a": 16.015, "b": 3.4, "c": 6.05}, "sites": [["Ag", "4c", 0.0815, 0.25, 0.1029], ["C", "4c", 0.2754, 0.25, 0.9806], ["C", "4c", 0.4109, 0.25, 0.1092], ["N", "4c", 0.2025, 0.25, 0.9719], ["N", "4c", 0.3553, 0.25, 0.9563], ["N", "4c", 0.4675, 0.25, 0.2307]], "relaxed_in": "r²SCAN+rVV10", "starting_structure": "a calculated one from the Materials Project"}, "ground_state": {"method": "r²SCAN+rVV10", "program": "our DFT code", "energy_above_hull_meV_per_atom": 423, "magnetic_order": "none"}, "notes_on_the_results": {"notes": ["The remaining notes are on the crystal's structure and ground state.", "Another structure of this formula, one from the Materials Project in space group P3_121, lies 11 meV per atom below the crystal."]}, "run_times": {"this_property": ["Our DFT code, r²SCAN+rVV10 single point with Bader charges (24 atoms, 120 k-points): 22 s on 16 vCPUs (AMD EPYC)."]}}